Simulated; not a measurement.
{"formula": "CaPt2Au10", "space_group": "Fmmm", "property": "relaxed structure and formation energy", "method": {"name": "r²SCAN", "program": "dft", "known_error": "On alloys and other crystals with few anions or none in our tests, it missed measured formation enthalpies by 0.05 eV per atom and volumes by 1.5% on average. Its competing phases and elements may have used any of our builds. Put on one zero, their energies agreed within 0.13 meV per atom in nine of ten, but about one magnetic run in fifty ended in another state."}, "notes": ["A learned potential took the relaxation's first steps, and DFT finished it. No distortion of lower symmetry was looked for, except any that an order of spins or orbitals brings, so the crystal may be unstable against one.", "The values with spin–orbit coupling rest on a further run, with no atom moved. All the others leave it out.", "The hull is built from a list of measured and predicted phases of these elements, in the same method. Most of those were relaxed by a learned potential and then loosely by DFT, which in a few left the potential's cell as it was.", "In our tests the cohesive energies of 22 transition metals missed by 0.4 eV per atom on average, and a compound carries its elements' errors in proportion.", "The states at the Fermi level are averaged over about 0.1 eV.", "A label such as Au1 counts that element's sites, in the structure's order.", "The formation energy is relative to fcc Ca, fcc Pt and fcc Au.", "Our list of phases has no other structure of this formula, so none was compared."], "structure": {"cell": {"a": 5.738, "b": 13.019, "c": 13.085}, "sites": [["Ca", "4a", 0, 0, 0], ["Pt", "8d", 0.25, 0, 0.25], ["Au", "8e", 0.25, 0.25, 0], ["Au", "16m", 0, 0.1086, 0.3901], ["Au", "16m", 0, 0.1667, 0.1708]], "relaxed_in": "r²SCAN", "before_relaxation": {"source": "a calculated one from the Alexandria database", "space_group": "Fmmm", "cell": {"a": 5.725, "b": 13.228, "c": 13.262}, "sites": [["Ca", "4a", 0, 0, 0], ["Pt", "8d", 0.25, 0, 0.25], ["Au", "8e", 0.25, 0.25, 0], ["Au", "16m", 0, 0.1078, 0.3907], ["Au", "16m", 0, 0.1675, 0.1722]]}}, "values": {"formation_energy_eV_per_atom": -0.203, "energy_above_hull_meV_per_atom": 38, "cohesive_energy_eV_per_atom": 3.87, "band_gap_eV": 0.0, "states_at_fermi_level_per_eV_per_atom": 0.26, "unenhanced_sommerfeld_coefficient_mJ_per_K2_per_mol_of_atoms": 0.61, "density_g_per_cm3": 16.31, "volume_Å3_per_atom": 18.8, "magnetic_order": "none", "formation_energy_with_spin_orbit_eV_per_atom": -0.2, "band_gap_with_spin_orbit_eV": 0.0, "states_at_fermi_level_with_spin_orbit_per_eV_per_atom": 0.25, "dimensions_of_bonding": 3, "is_polar": false, "nearest_neighbours_Å": {"Pt–Au": 2.72, "Au–Au": 2.74, "Ca–Au": 3.12}, "neighbours": {"Ca": "16 Au (4 at 3.12, 8 at 3.51 and 4 at 3.56 Å) and 4 Pt at 3.57 Å", "Pt": "8 Au (4 at 2.72 and 4 at 2.80 Å), 2 Pt at 2.87 Å and 2 Ca at 3.57 Å [icosahedron]", "Au1": "10 Au (4 at 2.74 and 6 at 2.87 Å) and 2 Ca at 3.56 Å [icosahedron]", "Au2": "2 Pt at 2.72 Å, 8 Au at 2.74 to 3.07 Å and 2 Ca at 3.51 Å [distorted icosahedron]", "Au3": "2 Pt at 2.80 Å, 11 Au (7 at 2.87 to 3.07 and 4 at 3.54 to 3.60 Å) and 1 Ca at 3.12 Å"}, "lowest_mixture_of_other_formulas": [{"formula": "Au", "share_of_atoms": 0.659}, {"formula": "Ca3Pt7Au2", "space_group": "R-3m", "share_of_atoms": 0.264, "formation_energy_eV_per_atom": -0.798, "structure_is_from": "Alexandria"}, {"formula": "CaAu6", "space_group": "C2/c", "share_of_atoms": 0.077, "formation_energy_eV_per_atom": -0.388, "structure_is_from": "OQMD"}], "energy_above_that_mixture_meV_per_atom": 38}, "notes_on_the_results": {"notes": ["No lower state came from starting with parallel or opposed spins."]}, "run_times": {"relaxation_and_ground_state": ["The learned potential PET-MAD, first guess at the structure, which DFT may not use (13 atoms): 16 s on 4 vCPUs (Intel Xeon).", "r²SCAN single point, 3 runs (13 atoms): from 30 s (45 k-points, spin-polarised) to 32 s (160 k-points, light settings) on 4 vCPUs (Intel Xeon), summing to 93 s.", "r²SCAN single point, 9 runs: from 5 s (13 atoms, 160 k-points, spin-polarised, light settings) to 65 s (26 atoms, 96 k-points, spin-polarised, light settings) on 16 vCPUs, summing to 3.5 min.", "r²SCAN relaxation, 2 runs (13 atoms): 23 s (160 k-points, 6 steps) and 28 s (360 k-points, 4 steps) on 16 vCPUs (Intel Xeon).", "r²SCAN single point with band energies (13 atoms, 180 k-points, bands at 160 k-points): 46 s on 16 vCPUs (Intel Xeon).", "r²SCAN single point with density of states (13 atoms, 5×5×5 k-mesh, 10×10×10 k-mesh for the density of states): 30 s on 16 vCPUs (Intel Xeon).", "r²SCAN+SOC single point with density of states (13 atoms, 5×5×5 k-mesh, 10×10×10 k-mesh for the density of states): 2.5 min on 16 vCPUs (Intel Xeon).", "Together these used 2.3 vCPU-hours."]}}